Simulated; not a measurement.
{"formula": "SiSe2", "space_group": "P2_1/c", "property": "doping limits", "method": {"name": "r²SCAN+rVV10 supercells of the charged native defects, at one k-point, corrected for their size, and set against HSE06's band edges", "program": "VASP 6.6.1, with our DFT code for the band edges and the permittivity, and pydefect 0.10.1 for the correction", "known_error": "Where two crystals' limits differed by 0.75 eV or more, the one with the lower value had reached the higher measured carrier density in 26 of 26 p-type pairs, mostly against three oxides, and 36 of 47 n-type ones, and in wide gaps the limits can be too hopeful by 0.7 eV or more."}, "notes": ["A limit is the Fermi level at which the first of these native defects costs nothing, and says nothing of whether a dopant dissolves or is shallow.", "The remaining notes are on the crystal's structure and ground state.", "A crystal with this formula and space group has been made, but this one began from another, predicted structure, and needn't have the same arrangement of atoms.", "The gap in r²SCAN+rVV10 is typically 20 to 30% too narrow, by our tests."], "caution": "Some of these results are doubtful; see the notes after them.", "values": {"host_band_gap_eV": 3.09, "p_type_limit_above_valence_band_eV": -0.57, "n_type_limit_below_conduction_band_eV": -0.32, "growth_for_these_limits": "the best for each doping", "are_only_lower_bounds": true}, "structure": {"cell": {"a": 6.877, "b": 16.45, "c": 11.982, "beta": 90.69}, "sites": [["Si", "4e", 0.1616, 0.1543, 0.2789], ["Si", "4e", 0.1658, 0.5034, 0.2927], ["Si", "4e", 0.3355, 0.1507, 0.7227], ["Si", "4e", 0.336, 0.693, 0.2247], ["Se", "4e", 0.0888, 0.6707, 0.0996], ["Se", "4e", 0.1617, 0.0274, 0.2011], ["Se", "4e", 0.161, 0.2467, 0.1384], ["Se", "4e", 0.2236, 0.1119, 0.8938], ["Se", "4e", 0.281, 0.0347, 0.6219], ["Se", "4e", 0.3324, 0.6092, 0.3757], ["Se", "4e", 0.3379, 0.676, 0.7879], ["Se", "4e", 0.4177, 0.171, 0.3986]], "relaxed_in": "r²SCAN+rVV10", "starting_structure": "a guess, made by putting other elements into another crystal's structure, and relaxing or resizing it with learned potentials"}, "ground_state": {"method": "r²SCAN+rVV10", "program": "our DFT code", "energy_above_hull_meV_per_atom": 0, "magnetic_order": "none"}, "notes_on_the_results": {"notes": ["The limits are from vacancies of Si and Se; interstitial Si and Se; the antisites Se on Si and Si on Se. Of the sites of Si and Se, only three each were calculated. Net charges are in brackets, with any spin. With its electrons paired, each is taken at its usual charges. Unpaired electrons are tried where one of those states has a level for them. A listed state needn't be the defect's stable one anywhere in the gap, and at a high charge may include carriers that the host traps beside it. The supercell has 96 atoms, and its images lie 13.7 Å apart. There, at one mean-value k-point, away from Γ, VASP relaxed 32 defect structures with PBEsol, and then, with r²SCAN+rVV10, each defect's best at each charge that it held. A relaxation stops, often at its first step in the second functional, once it is predicted to gain under 4 meV more in the first or 8 meV in the second, and that gain is counted. One that runs out of steps may have up to 50 meV left. The size correction (after Kumagai and Oba) uses a static permittivity of 4.4 to 8.0 by axis.", "Aligned by the mean electrostatic potential, HSE06's valence-band top lies 0.32 eV below r²SCAN+rVV10's, and its conduction-band bottom 0.23 eV above r²SCAN+rVV10's, whose gap is 2.54 eV with the supercell's settings. The chemical potentials are bounded by the crystal's competing phases, calculated in our DFT code with r²SCAN+rVV10 at 0 K. Any lower form of its own formula is ignored.", "p-type limit: −0.57 eV, counted from the valence-band top into the gap, and so inside the band. Only with the Fermi level there would the Se vacancy (2+) and Se on Si (2+) cost nothing. This is in the growth that favours p-type doping most, with chemical potentials, counted from the elements at 0 K, of −1.03 eV for Si and −0.23 eV for Se.", "In that growth, with the Fermi level at the valence-band top, the formation energies, in the order in which the donors would pin it, are 1.13 eV for the Se vacancy (2+), 1.13 eV for Se on Si (2+), 1.36 eV for interstitial Si (2+), 1.44 eV for Se on Si (+, spin 1/2), 2.20 eV for the Se vacancy (+, spin 1/2) and 2.60 eV for interstitial Si (+, spin 1/2). Around the Se vacancy (2+), one Si atom nearby moves 1.6 Å away from the site, and then has 4 Se at 2.24 to 2.47 Å, while one other Si atom moves 0.8 Å away from the site.", "n-type limit: −0.32 eV, counted from the conduction-band bottom into the gap, and so inside the band. Only with the Fermi level there would the Si vacancy (3−, spin 1/2), Si on Se (2−) and the Se vacancy (2−) cost nothing. In a gap this wide, the error in that edge leaves it open whether n-type doping is hindered. This is in the growth that favours n-type doping most, with chemical potentials, counted from the elements at 0 K, of −0.01 eV for Si and −0.74 eV for Se.", "In that growth, with the Fermi level at the conduction-band bottom, the formation energies, in the order in which the acceptors would pin it, are 0.95 eV for the Si vacancy (3−, spin 1/2), 0.63 eV for Si on Se (2−), 0.63 eV for the Se vacancy (2−), 1.31 eV for the Si vacancy (4−), 0.86 eV for interstitial Se (2−), 0.81 eV for the Se vacancy (−, spin 1/2), 1.07 eV for Si on Se (−, spin 1/2) and 1.27 eV for interstitial Se (−, spin 1/2). Where a defect costs more at a greater charge, by these energies it never takes that charge with the Fermi level in the gap. Around the Si vacancy (3−, spin 1/2), its 4 nearest Se (at first 2.28 Å away) move by up to 0.4 Å outwards and 0.4 Å inwards.", "HSE06 often falls short in a gap this wide. DD-RSH-CAM, a hybrid whose exact exchange follows the crystal's screening in r²SCAN, puts the band edges 3.8 eV apart, by our DFT code and without spin–orbit coupling. With its edges in place of HSE06's, the same defects would give a p-type limit of −0.22 eV and an n-type limit of 0.01 eV. In our tests on four oxides and nitrides, published n-type limits lay within about 0.2 eV of DD-RSH-CAM's, and three p-type ones between the two hybrids'.", "Interstitial Si (4+) and interstitial Si (3+) are left out, since each doesn't hold that charge here, and takes electrons from the valence band or from distant atoms. Whether a defect holds a charge was tested only in PBEsol or r²SCAN, so a state that is left out might be held with the Fermi level between r²SCAN's band edge and HSE06's. The p-type limit lies beyond r²SCAN's own band edge, so such a state could pin the Fermi level sooner.", "A separate study of interstitial Se found a state at a charge of +2 that isn't counted here. In the same growth it would put the p-type limit at −0.39 eV, so the one that is given may be too hopeful."]}, "run_times": {"this_property": ["Our DFT code, r²SCAN single point, 2 runs (48 atoms): 16 s (8 k-points) and 29 s (36 k-points) on 16 vCPUs (AMD EPYC).", "Our DFT code, r²SCAN single point with band energies, 3 runs (48 atoms): from 18 s (20 k-points, bands at 4 k-points) to 36 s (8 k-points, bands at 28 k-points) on 16 vCPUs (AMD EPYC), summing to 75 s.", "Our DFT code, HSE06 single point with band energies (48 atoms, 4 k-points, bands at 1 k-point): 6.7 min on 32 vCPUs (Intel Xeon).", "Our DFT code, r²SCAN DFPT Γ-point phonons, permittivity and Born charges with their ground state (48 atoms, 12 k-points, 24-point k-mesh for the density and further k-points of its own for the field's response): 7.5 min on 16 vCPUs (AMD EPYC).", "pydefect, finite-size charge corrections, 46 runs: 2 to 4 s each on 4 vCPUs, summing to 2.1 min.", "Our DFT code, r²SCAN DFPT permittivity and Born charges with their ground state (48 atoms, 12 k-points, 24-point k-mesh for the density and further k-points of its own for the field's response): 9.1 min on 16 vCPUs (Intel Xeon).", "Our DFT code, RPA@r²SCAN dielectric matrix at one q-point with its ground state (48 atoms, 2 k-points, 5,654 empty bands, 100 eV screening cutoff): 27 min on 16 vCPUs (Intel Xeon).", "Our DFT code, DD-RSH-CAM single point (48 atoms, 4 k-points): 9.2 min on 32 vCPUs (Intel Xeon).", "Our DFT code, DD-RSH-CAM's screened stand-in single point with band energies (48 atoms, 4 k-points, bands at 1 k-point): 7.9 min on 32 vCPUs (Intel Xeon).", "Its runs, timed or not, include those on the perfect crystal, and any on an element, but not those behind its hull of competing phases."]}}